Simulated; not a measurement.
{"formula": "KMgSb", "space_group": "P4/nmm", "property": "phonon spectrum", "method": {"name": "harmonic phonons by finite displacements in r²SCAN+rVV10", "program": "The DFT code for the forces and phonopy 4.13 for the interpolation, with our own scripts for the force constants and sums", "known_error": "In our tests of r²SCAN on insulators without moments, the highest optical frequency at Γ, without any longitudinal shift, was typically 1.3% from the measured one (91 crystals) and the entropy at 298 K 1.2% (62), with nine in ten within about 6 and 4%, but one soft polar mode was 30% too low."}, "notes": ["The force constants are from frozen waves at 12 distinct wavevectors, on a superlattice that is at least 16 Å across.", "The LO–TO splitting is from Born charges and ε∞ found by perturbation theory with r²SCAN.", "The optical frequencies at Γ are without the shift of the longitudinal modes.", "The sums over the modes are given whether or not the crystal survives to each temperature, and leave out anharmonicity and thermal expansion.", "An instability between the calculated wavevectors could be missed, as could a weak one to a uniform strain.", "The Debye temperature is that of a Debye spectrum with the same mean frequency, and can lie far from the usual one, which rests on the sound waves.", "The dispersion's lines are in the reciprocal axes of the conventional cell, and run from Γ up to the wave that doubles the primitive cell. A point with * is interpolated, which is least sure for the lowest branches, and can make a real mode imaginary. At ζ = 0 the longitudinal modes have their shift for that direction.", "The values leave out spin–orbit coupling.", "The remaining notes are on the crystal's structure and ground state.", "The gap in r²SCAN+rVV10 is typically 20 to 30% too narrow, by our tests.", "With spin–orbit coupling a gap in r²SCAN+rVV10 is usually too narrow, so it needn't be nearer the real one than the gap without."], "structure": {"origin_choice": 2, "cell": {"a": 4.798, "c": 8.18}, "sites": [["K", "2c", 0.25, 0.25, 0.353], ["Mg", "2a", 0.75, 0.25, 0], ["Sb", "2c", 0.25, 0.25, 0.7987]], "relaxed_in": "r²SCAN+rVV10", "starting_structure": "a measured one from the Crystallography Open Database"}, "values": {"has_imaginary_modes": false, "highest_frequency_cm-1": 281, "optical_frequencies_at_gamma_cm-1": [80, 80, 103, 103, 111, 113, 113, 115, 121, 197, 197, 201, 238, 238, 271], "highest_longitudinal_frequency_at_gamma_cm-1": 274, "frequencies_at_zone_boundary_cm-1": {"Z": [26, 26, 57, 74, 74, 92, 104, 104, 114, 114, 120, 141, 197, 197, 201, 238, 238, 274], "R": [62, 62, 75, 75, 93, 93, 98, 98, 115, 115, 133, 133, 208, 208, 220, 220, 254, 254], "X": [72, 72, 75, 75, 98, 98, 99, 99, 110, 110, 126, 126, 208, 208, 220, 220, 251, 251], "M": [80, 80, 93, 93, 96, 96, 107, 107, 109, 109, 131, 131, 179, 179, 202, 202, 281, 281], "A": [81, 81, 87, 87, 87, 87, 116, 116, 119, 119, 124, 124, 179, 179, 203, 203, 277, 277]}, "dispersion_cm-1": {"(ζ, 0, 0)": {"ζ = 0": [0, 0, 0, 80, 80, 103, 111, 111, 113, 113, 115, 121, 197, 201, 236, 238, 238, 271], "ζ = 1/8*": [17, 22, 36, 81, 86, 103, 103, 108, 111, 117, 117, 124, 199, 199, 235, 236, 238, 268], "ζ = 1/4": [37, 43, 66, 82, 94, 96, 101, 107, 109, 114, 120, 129, 197, 204, 226, 233, 242, 262], "ζ = 3/8*": [57, 62, 78, 81, 96, 98, 99, 101, 108, 114, 123, 129, 201, 212, 216, 228, 247, 256], "ζ = 1/2": [72, 72, 75, 75, 98, 98, 99, 99, 110, 110, 126, 126, 208, 208, 220, 220, 251, 251]}, "(ζ, ζ, 0)": {"ζ = 0": [0, 0, 0, 80, 80, 103, 111, 111, 113, 113, 115, 121, 197, 201, 236, 238, 238, 271], "ζ = 1/8*": [24, 33, 49, 86, 88, 101, 101, 105, 115, 116, 116, 127, 188, 208, 231, 236, 241, 266], "ζ = 1/4": [50, 59, 81, 95, 96, 100, 100, 102, 110, 115, 121, 129, 187, 201, 212, 220, 256, 266], "ζ = 3/8*": [73, 75, 87, 90, 98, 103, 103, 104, 111, 121, 123, 127, 183, 189, 199, 207, 273, 275], "ζ = 1/2": [80, 80, 93, 93, 96, 96, 107, 107, 109, 109, 131, 131, 179, 179, 202, 202, 281, 281]}, "(0, 0, ζ)": {"ζ = 0": [0, 0, 0, 80, 80, 103, 103, 113, 113, 115, 121, 139, 197, 197, 201, 238, 238, 274], "ζ = 1/8*": [9, 9, 18, 79, 79, 103, 103, 112, 113, 113, 121, 139, 197, 197, 201, 238, 238, 274], "ζ = 1/4*": [18, 18, 35, 77, 77, 103, 103, 105, 114, 114, 121, 140, 197, 197, 201, 238, 238, 274], "ζ = 3/8*": [24, 24, 50, 75, 75, 97, 104, 104, 114, 114, 121, 141, 197, 197, 201, 238, 238, 274], "ζ = 1/2": [26, 26, 57, 74, 74, 92, 104, 104, 114, 114, 120, 141, 197, 197, 201, 238, 238, 274]}}, "density_of_states": {"bin_width_cm-1": 20, "percent_of_modes": [0, 1, 4, 10, 18, 21, 11, 0, 0, 7, 11, 6, 3, 7, 0]}, "mean_frequency_cm-1": 139, "mean_frequency_by_element_cm-1": {"K": 106, "Mg": 212, "Sb": 98}, "debye_temperature_of_the_mean_frequency_K": 266, "widest_gap_cm-1": 38, "branch_groups": [{"branches": 12, "range_cm-1": [0, 141], "kinetic_energy_percent": {"K": 49, "Sb": 47}}, {"branches": 6, "range_cm-1": [179, 281], "kinetic_energy_percent": {"Mg": 92}}], "zero_point_energy_meV_per_atom": 25.8, "vibrational_free_energy_meV_per_atom": {"50 K": 25, "100 K": 20, "200 K": -4, "298 K": -38, "600 K": -188, "1000 K": -446}, "vibrational_entropy_J_per_K_mol_atoms": {"50 K": 5.1, "100 K": 14.8, "200 K": 29.1, "298 K": 38.4, "600 K": 55.4, "1000 K": 68.1}, "isochoric_heat_capacity_J_per_K_mol_atoms": {"50 K": 9.8, "100 K": 17.9, "200 K": 22.7, "298 K": 23.9, "600 K": 24.7, "1000 K": 24.8}, "isochoric_specific_heat_at_298_K_J_per_g_K": 0.387, "mean_on_site_force_constant_N_per_m": {"K": 27, "Mg": 68, "Sb": 81}, "rms_displacement_along_one_axis_at_298_K_Å": {"K": 0.145, "Mg": 0.115, "Sb": 0.107}, "rms_displacement_along_one_axis_at_0_K_Å": {"K": 0.066, "Mg": 0.061, "Sb": 0.041}, "rms_displacement_by_axis_at_298_K_Å": {"K": {"c": 0.143, "perpendicular to c": 0.146}, "Mg": {"c": 0.124, "perpendicular to c": 0.111}, "Sb": {"c": 0.113, "perpendicular to c": 0.104}}}, "ground_state": {"method": "r²SCAN+rVV10", "program": "dft", "energy_above_hull_meV_per_atom": 0, "magnetic_order": "none"}, "notes_on_the_results": {"notes": ["The zone's boundary is listed only where a wave doubles the cell. The softest mode there has 72% of its kinetic energy on Sb, 14% on Mg and 13% on K, and moves the atoms mostly perpendicular to c."]}, "run_times": {"this_property": ["r²SCAN+rVV10 single point, 7 runs (6 atoms, 128 k-points): 12 to 28 s each on 4 vCPUs (AMD EPYC), summing to 2.1 min.", "r²SCAN+rVV10 single point, 31 runs: from 11 s (12 atoms, 64 k-points) to 28 s (24 atoms, 32 k-points) on 16 vCPUs (AMD EPYC), summing to 9.9 min.", "r²SCAN DFPT permittivity and Born charges with their ground state (6 atoms, 72 k-points, 432-point k-mesh for the density and further k-points of its own for the field's response): 53 s on 4 vCPUs (Intel Xeon 6975P-C).", "phonopy, phonon spectrum and thermal properties from given force constants (6 atoms): 2 s on 4 vCPUs (AMD EPYC).", "phonopy, phonon density of states from given force constants (6 atoms): 2 s on 4 vCPUs (AMD EPYC).", "phonopy, phonon dispersion from given force constants (6 atoms): 2 s on 4 vCPUs (AMD EPYC).", "Together these used 2.8 vCPU-hours."]}}